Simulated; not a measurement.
{"formula": "C10H10N4O4S2", "space_group": "P2_1/c", "property": "band gap", "method": {"name": "HSE06, without phonons or spin–orbit coupling, but for the values that name the coupling", "program": "dft", "known_error": ""}, "notes": ["HSE06's band edges were sought on its k-mesh, at points where the ground state's bands lie at or near their edges, and where its own levels pointed to a narrower gap. So a place that symmetry doesn't fix is usually taken from those bands, and is only rough.", "Coordinates of k are in the reciprocal axes of the conventional cell."], "values": {"band_gap_eV": 3.35, "gap_type": "indirect", "valence_top_at": "near k = (0.01, 0.42, 0.04)", "conduction_bottom_at": "zone-boundary point k = (0.5, 0.5, 0)", "least_direct_gap_eV": 3.48, "least_direct_gap_at": "near k = (0.5, 0.42, 0)", "band_gap_with_spin_orbit_eV": 3.35}, "structure": {"cell": {"a": 5.262, "b": 7.823, "c": 14.112, "beta": 98.82}, "sites": [["C", "4e", 0.0193, 0.0149, 0.4513], ["C", "4e", 0.0994, 0.0312, 0.9813], ["C", "4e", 0.1127, 0.6249, 0.1122], ["C", "4e", 0.237, 0.5243, 0.8252], ["C", "4e", 0.3079, 0.135, 0.0369], ["H", "4e", 0.1138, 0.0109, 0.9063], ["H", "4e", 0.2703, 0.707, 0.1012], ["H", "4e", 0.3452, 0.6612, 0.9531], ["H", "4e", 0.4192, 0.5368, 0.7109], ["H", "4e", 0.4745, 0.1866, 0.6923], ["O", "4e", 0.3279, 0.1406, 0.1274], ["O", "4e", 0.4532, 0.215, 0.9887], ["N", "4e", 0.2144, 0.5702, 0.9146], ["N", "4e", 0.4047, 0.5919, 0.7754], ["S", "4e", 0.0099, 0.1284, 0.2812]], "relaxed_in": "r²SCAN+rVV10", "starting_structure": "a measured one from the Crystallography Open Database"}, "ground_state": {"method": "r²SCAN+rVV10", "program": "dft", "energy_above_hull_meV_per_atom": 183, "band_gap_eV": 2.54, "magnetic_order": "none"}, "notes_on_the_results": {"notes": ["Spin–orbit coupling doesn't change the gap in r²SCAN on this structure, and so is taken not to change HSE06's."]}, "run_times": {"this_property": ["HSE06 single point with band energies (60 atoms, 20 k-points, bands at 8 k-points): 64 s on 32 vCPUs (Intel Xeon).", "r²SCAN single point, 2 runs (60 atoms): 6 s (20 k-points) and 11 s (72 k-points) on 16 vCPUs (AMD EPYC).", "r²SCAN single point with band energies, 3 runs (60 atoms, 20 k-points): from 20 s (bands at 57 k-points) to 45 s (bands at 41 k-points) on 16 vCPUs (Intel Xeon), summing to 88 s.", "r²SCAN+SOC single point with band energies (60 atoms, 20 k-points, with a search for the band edges over many further k-points): 41 s on 16 vCPUs (Intel Xeon).", "Together these used 73 vCPU-minutes.", "Of these, the runs added for a study of the band edges with spin–orbit coupling (methods run: r²SCAN, r²SCAN+SOC) used 39 vCPU-minutes.", "A calculation may also rest on runs that weren't added for it."]}}